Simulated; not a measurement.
{"formula": "Cu2CdSnTe4", "space_group": "I-42m", "property": "point defect", "of": {"defect": "Ho on Cd's site"}, "method": {"name": "r²SCAN+rVV10 supercell at one k-point, searched from several starting structures in PBEsol, corrected for its size, and set against HSE06's band edges, with the 4f electrons of Ho held in the core, as many as Ho³⁺ has", "program": "VASP 6.6.1, with our DFT code for the band edges and the permittivity, and pydefect 0.10.1 for the correction", "known_error": "This sort of defect wasn't checked systematically, but donors' levels deeper than 0.1 eV were 0.4 eV from measured ones on average, and anion vacancies' 0.6 eV; any level at which the 4f shell of Ho gains or loses an electron is missing, and so is any charge that needs one; formation energies were 0.5 eV off for Schottky and Frenkel pairs, nearly all in halides, and a like calculation of neutral oxygen vacancies was 0.8 eV off."}, "notes": ["Charges from +1 to −1 were calculated, in a supercell of 48 atoms whose images lie 11.6 Å apart. There, at one mean-value k-point, away from Γ, VASP relaxed eight defect structures with PBEsol, and then, with r²SCAN+rVV10, the best at each charge that the defect held. A relaxation stops, often at its first step in the second functional, once it is predicted to gain under 4 meV more in the first or 8 meV in the second, and that gain is counted. One that runs out of steps may have up to 50 meV left. The size correction (after Kumagai and Oba) uses a static permittivity of 12.9 to 13.7 by axis, from our DFT code's perturbation theory with r²SCAN. That functional gives this crystal a direct gap of only 0.21 eV, so the permittivity is a rough one, from a coarse k-mesh that avoids the points of high symmetry.", "The 4f electrons of Ho are held in the core, so any band edge, level or trapping that they would bring is left out.", "Only the nearest neighbours are listed, so longer bonds may be left out.", "The remaining notes are on the crystal's structure and ground state.", "r²SCAN+rVV10 puts Cu's and Ag's filled d levels too high, so such a compound's gap is typically 0.6 to 1.1 eV too narrow, and can close.", "With spin–orbit coupling a gap in r²SCAN+rVV10 is usually too narrow, so it needn't be nearer the real one than the gap without."], "values": {"host_band_gap_eV": 0.71, "stable_charges": [1, 0], "transition_levels": [{"charges": "+1/0", "above_valence_band_eV": 0.69, "below_conduction_band_eV": 0.02, "kind": "shallow donor"}], "formation_energy_with_fermi_level_at_valence_band_top_eV": {"+1": 1.15, "0": 1.84, "-1": 2.93}, "formation_energy_with_fermi_level_in_mid_gap_eV": 1.5, "growth_for_these_energies": {"favours_the_defect": "most", "chemical_potentials_from_elements_at_0_K_eV": {"Ho": -3.82, "Cd": -0.81}, "in_equilibrium_with": ["the phases into which the crystal would decompose, in its place", "elemental Cu", "solid SnTe from the Materials Project", "solid Cu₅Sn₂Te₇ from the Materials Project", "solid Ho₂Te₃ from the Materials Project"]}}, "structure": {"cell": {"a": 6.218, "c": 12.299}, "sites": [["Cu", "4d", 0, 0.5, 0.25], ["Cd", "2a", 0, 0, 0], ["Sn", "2b", 0, 0, 0.5], ["Te", "8i", 0.2479, 0.2479, 0.358]], "relaxed_in": "r²SCAN+rVV10", "starting_structure": "a calculated one from the Materials Project"}, "ground_state": {"method": "r²SCAN+rVV10", "program": "our DFT code", "energy_above_hull_meV_per_atom": 12, "magnetic_order": "none"}, "notes_on_the_results": {"notes": ["Aligned by the mean electrostatic potential, HSE06's valence-band top lies 0.39 eV below r²SCAN+rVV10's, and its conduction-band bottom 0.12 eV above r²SCAN+rVV10's, whose gap is 0.19 eV with the supercell's settings. Spin–orbit coupling is left out, and may narrow that gap by up to a few tenths of an eV. Unless it is said below, a deep level stays put while those edges move, so its depth changes by that edge's shift.", "The level (+1/0) is shallow: no deeper state of its electron was found by a search that began in PBEsol, and a hydrogen-like model with a calculated band mass of 0.21 free-electron masses binds it by roughly 0.016 eV. No negative state was found to be stable in the gap (though the crossing (+1/−1) lies only 0.18 eV inside the conduction band).", "At a charge of +1, it has 4 Te at 2.93 Å, where Cd had 4 Te at 2.82 Å.", "At a charge of −1 it or the atoms near it can rearrange, but the best such structure that was found misses being stable by 0.38 eV where it comes nearest: it has 4 Te at 2.85 to 2.98 Å, where Cd had 4 Te at 2.82 Å, and lies 0.8 Å off the site.", "These energies put the crystal 12 meV per atom above its competing phases of other formulas, which is within the functional's error, so it is taken as level with them, which narrows the chemical potentials' range or fixes them."]}, "run_times": {"this_property": ["Our DFT code, r²SCAN single point, 2 runs (8 atoms): 9 s (36 k-points) and 13 s (144 k-points) on 4 vCPUs (AMD EPYC).", "Our DFT code, r²SCAN single point with band energies, 4 runs (8 atoms): from 9 s (5×5×5 k-mesh, bands at 3 k-points) to 23 s (5×5×5 k-mesh, bands at 61 k-points) on 4 vCPUs (AMD EPYC), summing to 54 s.", "Our DFT code, HSE06 single point with band energies, 2 runs (8 atoms, 75 k-points): 79 s (bands at 2 k-points) and 1.8 min (bands at 3 k-points) on 16 vCPUs (AMD EPYC).", "Our DFT code, HSE06 single point (8 atoms, 75 k-points): 40 s on 16 vCPUs (AMD EPYC).", "Our DFT code, r²SCAN DFPT permittivity and Born charges with their ground state (8 atoms, 32 k-points): 8.8 min on 4 vCPUs (AMD EPYC).", "Our DFT code, r²SCAN DFPT Γ-point phonons with their ground state (8 atoms, 32 k-points): 29 min on 4 vCPUs (AMD EPYC).", "pydefect, finite-size charge corrections, 8 runs: 2 to 3 s each on 4 vCPUs (AMD EPYC), summing to 17 s.", "Its runs, timed or not, include those on the perfect crystal, and any on an element, but not those behind its hull of competing phases."]}}